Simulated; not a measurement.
{"formula": "CsPbF3", "space_group": "Pm-3m", "property": "refractive index and optical absorption", "method": {"name": "r²SCAN by independent particles, moved to HSE06's gap, without excitons, local fields, phonons or spin–orbit coupling", "program": "dft", "known_error": "In our tests on 54 crystals with direct gaps over 1.2 eV, it missed the refractive index measured below the gap by 3% on average, while Abbe numbers were about a quarter too high, and absorption near the edge was often only half the measured."}, "notes": ["The onsets share the error of HSE06's gap. In our tests on ten halides of Tl or Pb, HSE06 without spin–orbit coupling missed the measured gap by 0.3 eV on average, either way.", "In our tests on five halides of Tl or Pb, HSE06's gap with the coupling was 0.4 to 1.0 eV narrower than the measured one.", "The remaining notes are on the crystal's structure and ground state.", "A real form can lie above another if it is made at high pressure or temperature. DFT can also misrank two forms, as r²SCAN puts rutile above anatase, and hcp Co above bcc.", "Without spin–orbit coupling, the gap in r²SCAN of a halide of Tl or Pb is typically about 10% too narrow.", "With spin–orbit coupling a gap in r²SCAN is usually too narrow, so it needn't be nearer the real one than the gap without."], "caution": "Some of these results are doubtful; see the notes after them.", "values": {"refractive_index_at_long_wavelengths": 1.7, "electronic_permittivity": 2.89, "refractive_index_at_589_nm": 1.74, "abbe_number": 24, "onset_of_direct_absorption_at_1_per_μm_eV": 3.82, "onset_above_band_gap_eV": 0.01, "onset_of_direct_absorption_at_10_per_μm_eV": 4.7, "direct_absorption_at_589_nm_per_μm": 0, "efficiency_of_an_ideal_solar_cell_0.5_μm_thick_by_direct_absorption_percent": 0.2}, "structure": {"cell": {"a": 4.832}, "sites": [["Cs", "1a", 0, 0, 0], ["Pb", "1b", 0.5, 0.5, 0.5], ["F", "3c", 0, 0.5, 0.5]], "relaxed_in": "r²SCAN", "starting_structure": "a measured one from the Crystallography Open Database"}, "measured": ["The measured refractive index is 1.599 (Swanson et al., NBS Monograph 25, Section 8, 1970).", "An index that is measured with visible or near-infrared light lies above its long-wavelength limit, and the more so the nearer the light is to the gap."], "ground_state": {"method": "r²SCAN", "program": "dft", "energy_above_hull_meV_per_atom": 13, "magnetic_order": "none"}, "notes_on_the_results": {"notes": ["Every transition is moved up by 0.63 eV, which makes the least direct gap 3.81 eV, as in HSE06. That is also its band gap.", "The transition across r²SCAN's least direct gap, at R, is allowed: its Kane energy 2|p|²/m is 7.12 eV, as a mean over polarisations. That is summed over the 3 transitions within about 0.03 eV of the lowest.", "Up to 11 eV, the mean ε₂, smoothed, has peaks of 3.6 at 6.2 eV, 2.2 at 8.4 eV and 1.8 at 10.0 eV.", "Spin–orbit coupling, which is left out, narrows the least direct gap by 1.12 eV, and may move the onsets by as much. The Abbe number would be lower, with the edge so near to blue light. A solar cell's efficiency could be far from this one.", "The remaining notes are on the crystal's structure and ground state.", "The crystal lies 13 meV per atom above another structure of this formula, one built by analogy with a form of CsSnF₃, in space group Pnma."]}, "run_times": {"this_property": ["HSE06 single point with band energies (5 atoms, 54 k-points, bands at 1 k-point): 6 s on 16 vCPUs (AMD EPYC).", "r²SCAN single point with independent-particle optics, 2 runs (5 atoms, 128 k-points): 5 s (1 k-point for the optics, 11 empty bands) and 30 s (22 empty bands) on 4 vCPUs (AMD EPYC).", "Together these used 3.9 vCPU-minutes."]}}